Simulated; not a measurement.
{"formula": "SiC", "space_group": "P3m1", "property": "point defect", "of": {"defect": "P on C's site", "site": ["C", "1a", 0, 0, 0.5509]}, "method": {"name": "DD-RSH-CAM supercell at one k-point, with the atoms held where r²SCAN left them after a search in PBEsol, and corrected for its size", "program": "VASP 6.6.1, with our DFT code for the band gap and the permittivities, and pydefect 0.10.1 for the correction", "known_error": "Seventeen donors' levels were 0.19 eV from measured ones on average, but the six deeper than 0.1 eV were 0.4 off and the worst 1.7."}, "notes": ["Only the nearest neighbours are listed, so longer bonds may be left out.", "A shallow level's depth isn't the hybrid's own, since the model takes its mass and permittivity from the study in r²SCAN.", "The remaining notes are on the crystal's structure and ground state.", "The gap in r²SCAN is typically 20 to 30% too narrow, by our tests."], "caution": "Some of these results are doubtful; see the notes after them.", "structure": {"cell": {"a": 3.078, "c": 12.593}, "sites": [["Si", "1a", 0, 0, 0], ["Si", "1a", 0, 0, 0.4005], ["Si", "1b", "1/3", "2/3", 0.2001], ["Si", "1b", "1/3", "2/3", 0.6005], ["Si", "1c", "2/3", "1/3", 0.8003], ["C", "1a", 0, 0, 0.15], ["C", "1a", 0, 0, 0.5509], ["C", "1b", "1/3", "2/3", 0.3505], ["C", "1b", "1/3", "2/3", 0.7505], ["C", "1c", "2/3", "1/3", 0.9503]], "relaxed_in": "r²SCAN", "starting_structure": "a calculated one from the Materials Project"}, "values": {"host_band_gap_eV": 2.86, "stable_charges": [1, 0], "transition_levels": [{"charges": "+1/0", "above_valence_band_eV": 2.81, "below_conduction_band_eV": 0.05, "kind": "shallow donor"}]}, "measured": ["Measured on SiC (phase not stated): defect level below the conduction band 60 meV (for P, donor, hexagonal site).", "Measured on SiC (6H, P63mc): defect level below the conduction band 80 meV (for P, donor, shallowest level).", "Measured on SiC (6H, P63mc): defect level below the conduction band 130 meV (for P, donor, cubic site).", "Measured on SiC (6H, P63mc): defect level below the conduction band 0.135 eV (for P, donor).", "Measured on SiC (phase not stated): defect level below the conduction band 120 meV, or 0.12 eV (for P, donor, cubic site).", "Measured on SiC (4H, P63mc): defect level below the conduction band 53 meV (for P, 300 K, donor, hexagonal site)."], "ground_state": {"method": "r²SCAN", "program": "our DFT code", "energy_above_hull_meV_per_atom": 0, "magnetic_order": "none"}, "notes_on_the_results": {"notes": ["Charges from +1 to −1 were calculated, in a supercell of 120 atoms whose images lie 10.7 Å apart. There, at one mean-value k-point, away from Γ, VASP relaxed twelve defect structures with PBEsol, and then, with r²SCAN, the best at each charge that the defect held. A relaxation stops, often at its first step in the second functional, once it is predicted to gain under 4 meV more in the first or 8 meV in the second, and that gain is counted. One that runs out of steps may have up to 50 meV left. The size correction (after Kumagai and Oba) uses a static permittivity of 9.8 to 10.2 by axis. Of three sites it is on the one that is lowest at a charge of +1, by 0.09 and 0.09 eV in PBEsol. Its other charges were started only there, and on another site its levels may differ. Of the five sites that C has, only three were calculated.", "VASP then ran DD-RSH-CAM on two of the defect's structures and on the perfect cell, with the atoms held. Those are the states that were stable in r²SCAN or might become so, and the hybrid hasn't tested any other charge. The valence-band top is the perfect cell's highest level, moved by r²SCAN's step from its k-point to the true top, and the gap of 2.9 eV is DD-RSH-CAM's by our DFT code. DD-RSH-CAM's share of exact exchange falls from 100% at short range to 15% at long range, which is the inverse of the crystal's electronic permittivity, and is half way between at 0.3 Å.", "As the Fermi level rises through the gap, the defect's charge goes from +1 to 0. (+1/0) is shallow: no deeper state of its electron was found, and a hydrogen-like model with a calculated band mass of 0.36 free-electron masses binds it by roughly 0.05 eV. No negative state was found to be stable in the gap.", "Counting from the valence-band top, the study from r²SCAN's energies, in HSE06's gap of 2.6 eV, has (+1/0) shallow, about 0.05 eV from the conduction-band bottom by a hydrogen-like model.", "At a charge of +1, it has 4 Si at 2.15 Å, where C had 4 Si at 1.89 Å.", "In DD-RSH-CAM some of the charge is in a band at a charge of 0, so that state is left out.", "At a charge of −1 the extra electrons spread widely from each of the search's usual starting structures that settled in PBEsol, whose conduction band lies too low. So four distorted starting structures were relaxed again at a k-point where that band lies 0.56 eV higher. None gave a settled structure with those electrons localised in the gap. A DX centre isn't ruled out.", "These further numbers aren't settled. A state at a charge of 0 isn't counted, since some of the charge is in a band. If it is counted, then by DD-RSH-CAM's own states, at +1 and 0, (+1/0) lies 0.02 eV below the conduction-band bottom. The energy of so spread an electron depends on the cell. At its one k-point, the perfect crystal's lowest empty level lies 0.53 eV above the conduction-band bottom, and the electron gains up to 0.25 eV by exchange with itself.", "Another form of this crystal is 1 meV per atom lower, so this one may be unstable to a distortion that this supercell can't hold.", "The remaining notes are on the crystal's structure and ground state.", "Another structure of this formula is level with the crystal within the error of its estimate. The estimate rests on a stored DFT result in VASP's r²SCAN, shifted by a fit to the scale of our DFT code's r²SCAN. Only the shift depends on a structure that a learned potential relaxed."]}, "run_times": {"this_property": ["Our DFT code, r²SCAN DFPT permittivity and Born charges with their ground state (10 atoms, 144 k-points, further k-points of its own for the field's response): 10 s on 16 vCPUs (AMD EPYC).", "Our DFT code, RPA@r²SCAN dielectric matrix at one q-point with its ground state (10 atoms, 9 k-points, 928 empty bands, 150 eV screening cutoff): 17 s on 16 vCPUs (AMD EPYC).", "Our DFT code, DD-RSH-CAM single point (10 atoms, 144 k-points): 21 s on 16 vCPUs (AMD EPYC).", "Our DFT code, DD-RSH-CAM's screened stand-in single point with band energies (10 atoms, 144 k-points, bands at 1 k-point): 26 s on 16 vCPUs (AMD EPYC).", "Our DFT code, r²SCAN single point (10 atoms, 144 k-points): 7 s on 4 vCPUs (AMD EPYC).", "Our DFT code, HSE06 single point with band energies (10 atoms, 144 k-points, bands at 1 k-point): 27 s on 16 vCPUs (AMD EPYC).", "Our DFT code, r²SCAN single point with band energies (10 atoms, 225 k-points, bands at 4 k-points): 5 s on 4 vCPUs (AMD EPYC).", "Our DFT code, r²SCAN DFPT Γ-point phonons, permittivity and Born charges with their ground state (10 atoms, 144 k-points, further k-points of its own for the field's response): 15 s on 16 vCPUs (AMD EPYC).", "pydefect, finite-size charge corrections, 12 runs: 2 to 3 s each on 4 vCPUs (AMD EPYC), summing to 32 s.", "Its runs, timed or not, include those on the perfect crystal, and the semilocal search for the defect's structures."]}}